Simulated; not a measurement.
{"formula": "KAg2NpCl8", "space_group": "P-1", "property": "relaxed structure and formation energy", "method": {"name": "r²SCAN+rVV10", "program": "dft", "known_error": "On compounds of Pa to Cm in our tests, with or without rVV10, it missed over 50 measured formation enthalpies by 0.07 to 0.08 eV per atom and 147 volumes by 2.2% on average."}, "notes": ["A learned potential took the relaxation's first steps, and DFT finished it. No distortion of lower symmetry was looked for, except any that an order of spins or orbitals brings, so the crystal may be unstable against one.", "The values with spin–orbit coupling rest on a further run, with no atom moved and the spins started along c. All the others leave it out. With Pa to Cm we haven't tested the coupling's effect on the formation energy against measurement, and it can differ much between functionals and between programs.", "The hull is built from a list of measured and predicted phases of these elements, in the same method. Most of those were relaxed by a learned potential and then loosely by DFT, which in a few left the potential's cell as it was.", "In our tests the cohesive energies of 22 transition metals missed by 0.4 eV per atom on average, and a compound carries its elements' errors in proportion.", "In our tests the cohesive energies of Th to Cm missed by up to 1 eV per atom.", "A label such as Cl1 counts that element's sites, in the structure's order.", "The formation energy is relative to bcc K, fcc Ag, α-Np and Cl₂ molecules.", "Our list of phases has no other structure of this formula, so none was compared.", "A partly filled 5f shell has several states in r²SCAN, and a calculation can end in one that is up to 0.1 eV per atom above the lowest, with another gap and another ranking of the magnetic orders.", "The moments on neptunium are the spins alone, without the orbital moment, which opposes the spin and is usually as large or larger. The real moments on neptunium, and their order, may be quite different, or they may vanish.", "Neptunium has no stable isotope, so this crystal is radioactive.", "r²SCAN+rVV10 can choose the wrong magnetic order, or give one to a crystal that really has none."], "caution": "Some of these results are doubtful; see the notes after them.", "structure": {"cell": {"a": 6.316, "b": 6.272, "c": 9.409, "alpha": 117.02, "beta": 91.71, "gamma": 99.71}, "sites": [["K", "1a", 0, 0, 0], ["Ag", "2i", 0.4531, 0.2576, 0.7936], ["Np", "1b", 0, 0, 0.5], ["Cl", "2i", 0.0847, 0.6779, 0.2215], ["Cl", "2i", 0.1703, 0.8147, 0.6626], ["Cl", "2i", 0.3781, 0.2654, 0.5316], ["Cl", "2i", 0.4948, 0.2735, 0.0609]], "relaxed_in": "r²SCAN+rVV10", "before_relaxation": {"source": "a calculated one from the Alexandria database", "space_group": "P-1", "cell": {"a": 6.397, "b": 7.178, "c": 9.322, "alpha": 109.98, "beta": 91.74, "gamma": 99.62}, "sites": [["K", "1a", 0, 0, 0], ["Ag", "2i", 0.4761, 0.3393, 0.8148], ["Np", "1b", 0, 0, 0.5], ["Cl", "2i", 0.116, 0.7702, 0.2489], ["Cl", "2i", 0.1567, 0.8169, 0.6508], ["Cl", "2i", 0.3514, 0.2527, 0.5379], ["Cl", "2i", 0.456, 0.2675, 0.058]]}}, "values": {"formation_energy_eV_per_atom": -1.537, "energy_above_hull_meV_per_atom": 49, "cohesive_energy_eV_per_atom": 3.43, "band_gap_eV": 0.07, "gap_is_direct": false, "least_direct_gap_eV": 0.24, "density_g_per_cm3": 3.96, "volume_Å3_per_atom": 27.07, "magnetic_order": "ferromagnetic", "kind_of_order_is_decided_in_this_method": false, "net_moment_μB_per_formula_unit": 2.0, "formation_energy_with_spin_orbit_eV_per_atom": -1.535, "band_gap_with_spin_orbit_eV": 0.0, "dimensions_of_bonding": 3, "is_polar": false, "nearest_neighbours_Å": {"Ag–Cl": 2.48, "Np–Cl": 2.59, "K–Cl": 3.14}, "neighbours": {"K": "10 Cl (4 at 3.14 to 3.20 and 6 at 3.58 to 3.81 Å)", "Ag": "5 Cl at 2.48 to 2.90 Å", "Np": "6 Cl (2 at 2.59, 2 at 2.61 and 2 at 2.62 Å) [NpCl₆ octahedron, angles 86 to 94°]", "Cl1": "1 Np at 2.62 Å, 1 Ag at 2.90 Å and 2 K at 3.58 and 3.72 Å", "Cl2": "1 Np at 2.61 Å, 1 Ag at 2.74 Å and 1 K at 3.14 Å", "Cl3": "1 Ag at 2.52 Å and 1 Np at 2.59 Å", "Cl4": "2 Ag at 2.48 and 2.57 Å (92° apart) and 2 K at 3.20 and 3.81 Å"}, "shortest_distances_of_other_pairs_Å": {"Ag–Np": 3.51, "Ag–Ag": 3.63}, "lowest_mixture_of_other_formulas": [{"formula": "K2NpCl6", "space_group": "P2_1/c", "share_of_atoms": 0.375, "formation_energy_eV_per_atom": -2.307, "structure_is_from": "Alexandria"}, {"formula": "Ag3Cl5", "space_group": "C2/m", "share_of_atoms": 0.222, "formation_energy_eV_per_atom": -0.621, "structure_is_by_analogy": true}, {"formula": "NpCl4", "space_group": "I4_1/a", "share_of_atoms": 0.208, "formation_energy_eV_per_atom": -2.186, "structure_is_by_analogy": true}, {"formula": "Ag3Cl4", "space_group": "P-1", "share_of_atoms": 0.194, "formation_energy_eV_per_atom": -0.66, "structure_is_by_analogy": true}], "energy_above_that_mixture_meV_per_atom": 49}, "notes_on_the_results": {"notes": ["The crystal's relaxation moved far from the starting structure.", "Through its 5 Cl, Ag shares edges with 1 Ag and 1 Np, and a corner with 1 Np. Through its 6 Cl, Np shares edges with 2 Ag, and corners with 2 Ag. That count leaves out K.", "The NpCl₄ in the mixture lies 5 meV per atom below a measured form, which is in space group I4_1/amd (COD 4031207).", "The magnetic order is undecided, since the lowest states are too close to rank with confidence.", "The band gap is indirect, from the zone-boundary point k = (0, 0, 0.5) to the zone-boundary point k = (0.5, −0.5, 0). Both edges of the gap belong to the majority spin. The least direct gap within one spin lies at the zone-boundary point k = (0.5, −0.5, 0). r²SCAN puts the filled 5f levels of neptunium too high and the empty ones too low, so the real gap may be much wider than r²SCAN's, as it was by 1.5 to 2 eV in our tests of three dioxides. Here k is in the reciprocal axes of the conventional cell.", "With spin–orbit coupling any gap is at most 0.05 eV."]}, "run_times": {"relaxation_and_ground_state": ["The learned potential PET-OMat, first guess at the structure, which DFT may not use (12 atoms): 11 s on 4 vCPUs (AMD EPYC).", "r²SCAN+rVV10 single point, 67 runs: from 22 s (12 atoms, 72 k-points, light settings) to 2.2 h (48 atoms, 96 k-points, spin-polarised) on 16 vCPUs, summing to 4.9 h.", "r²SCAN+rVV10 single point (24 atoms, 192 k-points, spin-polarised): 6.5 min on 32 vCPUs (AMD EPYC).", "r²SCAN+rVV10 relaxation, with its SCF unconverged (12 atoms, 100 k-points, spin-polarised): 4.2 min on 16 vCPUs (Intel Xeon).", "r²SCAN+rVV10 relaxation (12 atoms, 100 k-points, spin-polarised, 13 steps): 41 min on 32 vCPUs (Intel Xeon).", "r²SCAN+rVV10 relaxation, 5 runs (spin-polarised): from 2.8 min (12 atoms, 120 k-points, 2 steps) to 53 min (24 atoms, 140 k-points, 10 steps) on 16 vCPUs (Intel Xeon), summing to 2.1 h.", "r²SCAN+rVV10 single point with band energies, 3 runs (12 atoms, spin-polarised): from 1.7 min (96 k-points, bands at 17 k-points) to 6.3 min (384 k-points, bands at 413 k-points) on 16 vCPUs (Intel Xeon), summing to 12 min.", "r²SCAN+rVV10+SOC single point with band energies (12 atoms, 96 k-points, bands at 17 k-points): 6.7 min on 16 vCPUs (Intel Xeon).", "Together these used 144 vCPU-hours."]}}